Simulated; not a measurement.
{"formula": "ErNiB4", "space_group": "Pbam", "property": "surface energy and work function", "of": {"face": "(0 1 0)", "termination": "2 B, with Er at 0.43 Å beneath it as cut"}, "method": {"name": "r²SCAN on a slab", "program": "our DFT code", "known_error": "In our r²SCAN tests, work functions were 0.2 eV too low on average and up to 0.7 (37 faces of 16 crystals), and five elements' mean surface energies within 21% of measurement; compounds' are untested."}, "notes": ["The slab has no spin, so any moment that Ni would take up at the face is left out.", "The surface stress is rough: in our test on one face of a metal, it went from 0.8 to 1.9 N/m with the mesh and the thickness.", "The cut breaks 40.4 Er–B (2.62 to 2.69 Å), 10.1 B–B (1.81 Å) and 10.1 Er–Ni (2.98 Å) bonds per nm², for the two new faces together.", "The slab is bare and stoichiometric. A learned potential (PET-OMat) chose its cut and starting positions, from which r²SCAN relaxed it. A reconstruction may have been missed, and no other thickness was tried.", "The remaining notes are on the crystal's structure and ground state.", "A real form can lie above another if it is made at high pressure or temperature. DFT can also misrank two forms, as r²SCAN puts rutile above anatase, and hcp Co above bcc.", "Er is calculated as trivalent, with its 4f electrons held in the core, so their moment and levels are left out. Its PAW file is pslibrary's, regenerated with an added f projector that was set by agreement with VASP."], "values": {"surface_energy_J_per_m2": 2.88, "work_function_eV": 4.79, "tensile_surface_stress_averaged_over_directions_N_per_m": 2.3, "outer_atoms_move_out_from_slab_middle_A": {"B": -0.06}}, "structure": {"cell": {"a": 5.867, "b": 11.381, "c": 3.377}, "sites": [["Er", "4g", 0.1271, 0.1502, 0], ["Ni", "4g", 0.1335, 0.4117, 0], ["B", "4h", 0.0217, 0.6911, 0.5], ["B", "4h", 0.1133, 0.5471, 0.5], ["B", "4h", 0.1377, 0.9668, 0.5], ["B", "4h", 0.2153, 0.815, 0.5]], "relaxed_in": "r²SCAN", "starting_structure": "a calculated one from the Materials Project", "slab": {"atoms": 24, "thickness_A": 11.4, "surface_cell": {"a": 3.38, "b": 5.87, "gamma": 90.0}}}, "ground_state": {"method": "r²SCAN", "program": "our DFT code", "energy_above_hull_meV_per_atom": 36, "magnetic_order_without_4f_moments": "none"}, "notes_on_the_results": {"notes": ["The remaining notes are on the crystal's structure and ground state.", "The crystal lies 36 meV per atom above another structure of this formula, a measured one (COD 1511732) in space group I4/mmm."]}, "run_times": {"this_property": ["The learned potential PET-OMat, first guess at the structure, which DFT may not use (24 atoms): 10 s on 4 vCPUs (AMD EPYC).", "The learned potential PET-OMat, screening and relaxations of candidate slabs, 4 runs: from 58 s (at most 112 atoms, 1 face) to 5.2 min (at most 112 atoms, 12 faces) on 16 vCPUs (AMD EPYC), summing to 9.0 min.", "Our DFT code, r²SCAN relaxation in a fixed cell, 3 runs (cell with vacuum): from 2.6 min (24 atoms, 77 k-points, 7 steps) to 69 min (120 atoms, 20 k-points, 7 steps) on 16 vCPUs, summing to 80 min.", "Our DFT code, r²SCAN single point, 6 runs: from 47 s (24 atoms, 960 k-points) to 16 min (120 atoms, 35 k-points, cell with vacuum) on 16 vCPUs, summing to 23 min.", "Together these used 30 vCPU-hours.", "These runs were for 3 cuts of its faces together."]}}